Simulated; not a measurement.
{"property": "core-level binding energies and their shifts (XPS)", "surface": "β-Si₃N₄(0001) with 6.0 NH₂ and 6.0 NH per nm²", "species": "TaCl5 (tantalum pentachloride), adsorbed whole. Its Ta is bonded to 1 N of the surface. It accepts 5 hydrogen bonds. Within the slab 1 N–H bond opened and 1 N–H bond formed.", "structure_from": "r²SCAN+rVV10 in our DFT code relaxed it, after a search with a learned potential. It's the lowest structure found in which the adsorbate stays whole, and its reactions, which may lead lower, weren't searched for. In that functional it lies at -1.68 eV from the clean slab and the free adsorbate.", "series": ["Core levels after adsorption of compounds of Ta on β-Si₃N₄(0001) with 6.0 NH₂ and 6.0 NH per nm², changing the ligands", "Core levels after adsorption of the compounds MCl5 on β-Si₃N₄(0001) with 6.0 NH₂ and 6.0 NH per nm², changing the central atom M", "Core levels after adsorption of TaCl5 on NHx-ended nitrides, changing the nitride", "Core levels after adsorption of TaCl5 on the metals, nitrides and oxides that meet in selective deposition, changing the surface", "Core levels after adsorption of TaCl5 on β-Si₃N₄(0001), changing how the surface is ended"], "slab": "The slab was cut from the bulk crystal, with five atomic planes. Its lowest layers are held at the bulk's places, and their cut bonds are capped with H. Its top was annealed with the learned potential PET-MAD-S 1.6, and r²SCAN+rVV10 then chose among several forms. Here its cell has 45 Si, 69 N, 45 H, Ta and 5 Cl in all, on 1.50 nm², which makes 0.67 of the added species per nm². The crystal's own narrow channels run straight through the slab, to its held back.", "definition": "A binding energy is the energy that takes one electron out of that atom's core shell, with the other electrons relaxed and the nuclei held, as in the main line of an X-ray photoelectron spectrum (XPS). It counts from the clean face's vacuum level, with the substrate's own lines held where they are on the clean face, as spectra are aligned in practice. A measured spectrum counts from the sample's Fermi level, and so lies several eV lower, so it's the distances between the lines here, the substrate's included, that compare with one. A shift is this line less the other, so that a positive one is a higher binding energy. Its initial-state part is the change in the depth of the shell's Kohn–Sham level without a hole, and its final-state part is the rest, which is negative where the hole is better screened. Satellites, multiplets and vibrations are left out.", "method": "Plane-wave PAW DFT in VASP 6.6.1, in r²SCAN, HSE06 and PBEsol, all on that one structure, with a cutoff of 450 eV, real-space projectors, Gaussian smearing of 0.05 eV, the Γ point, and the Coulomb kernel cut off across the vacuum. The PAW files are Si_GW, N_GW, H, Ta_pv and Cl_GW. Each energy is the difference of two self-consistent total energies, with and without the hole (ΔSCF). The hole is spherical and has no spin, and the rest of the core is frozen. The runs have no spin. The electron leaves the slab. Our own classical correction turns the thin slab, with a hole in every cell, into a thick solid with one hole. It treats the hole as a charge in a layered dielectric (after Komsa and Pasquarello, Phys. Rev. Lett. 110, 095505, 2013), whose permittivity is the slab's own answer to a field in r²SCAN. With a hole the bands' fillings are held, with few or no empty bands, so VASP's warnings of too few bands and of their order are expected. The energy is minimised until a step gains under 3 meV, or for at most 16 steps (twice, if those still gain over 30), in PBEsol from the ground state's orbitals, and then in each other functional from the last one's. That aims at the state which grows out of the ground state, though where the hole pulls an empty level down, electrons can drift into it. Charges are Bader's, from critic2, and count the hole's own. They're only a rough guide to a shift, since a hole makes its atom's basin swell, and the border between two atoms of one element moves easily. So a species' gain of Bader electrons overstates what the hole draws from the slab, most of all where its atom is bonded to the surface. A bond here is a distance within about 0.4 Å of the sum of two covalent radii.", "scale": "The calculation gives only differences, so each functional is made to match one measured line of each element, which no shift depends on: Ta 4f7/2 at 21.6 eV from the Fermi level in tantalum (as given by the X-Ray Data Booklet), with HSE06 made to match r²SCAN on TaCl5 gas instead; Cl 2p3/2 at 207.39 eV in HCl gas (as given by Beach, 1985); N 1s at 405.52 eV in NH3 gas (as given by Jana and Herbert, 2023); Si 2p3/2 at 107.1 eV in SiH4 gas (our estimate from the 107.3 eV that Ozaki et al., 2016 give for Si 2p, which we take for the doublet's centre). ", "known_errors": "Our lab check was on OH, water and small molecules on oxides, half of them on TiO₂. r²SCAN missed 14 measured shifts between two lines of one element in one sample by 0.30 eV on average, or 11% of their mean size (HSE06 by 0.31 eV and PBEsol by 0.29 eV), and by 1.1 at most, and had the right sign in 14 of the 14 of 0.2 eV or more. It missed 4 distances between lines of unlike elements by 0.34 eV on average, or 0.16% (HSE06 by 0.26 eV and PBEsol by 0.53 eV), and by 0.5 at most. That met our own marks. It had no case like this one, with such a species on this sort of substrate, so these values' errors may be larger. A transition metal's own line in a compound is less sure: r²SCAN missed 6 measured shifts of Ti, Cr, Fe and Co between gases by 0.45 eV on average, or 18% (HSE06 by 0.30 eV). The scale of Ta is set in a metallic crystal, and carries over to other materials less well. On such scales r²SCAN's binding energies of gases were off from measurements by -0.1 to +0.1 eV for Sn, -1.2 to -0.3 eV for Ti, -1.1 to -0.3 eV for Cr, +0.3 to +0.4 eV for Fe and +0.2 to +0.9 eV for Co (at most 0.3%), and no other element was tested. A distance between such a line and another element's has that error too, and shifts between like compounds should be surer. On the molecules by which we chose the PAW files, r²SCAN's shifts differed on average from those of all-electron PySCF, whose whole core relaxes, by 0.19 eV for Ta (6%; 3 molecules; 0.07 eV in the final-state part alone), 0.09 eV for Cl (3%; 7 molecules; 0.03 eV in the final-state part alone), 0.04 eV for N (1%; 8 molecules; 0.02 eV in the final-state part alone) and 0.18 eV for Si (7%; 6 molecules; 0.11 eV in the final-state part alone). In tests on a few insulators and semiconductors, a line moved by 0.03 eV on average and 0.16 at most with the holes twice as far apart, at the same coverage (21 holes, in PBEsol); by 0.03 eV on average and 0.10 at most with a thicker slab (9 holes, in PBEsol); by 0.01 eV on average and 0.08 at most with a finer k-mesh (15 holes, in PBEsol); by 0.03 eV on average and 0.13 at most with a cutoff of 600 eV and exact projectors (9 holes, in r²SCAN). Between our thin slabs of one compound, the distance of the substrate's own lines from each other varies by up to about 0.4 eV (0.7 in SrTiO₃). No shift of a surface species from a free molecule was checked against measurements, and such a one also has the error of the face's vacuum level. The lines are for this coverage, and include the field of the species in the other cells. In three PBEsol tests outside metals, a quarter of the coverage moved a line by 0.14 to 0.37 eV, or 14 to 27% of the species' change to the vacuum level. A line also depends on its structure: bonds 0.02 Å shorter moved one molecule's Hf 4f by 0.22 eV.", "substrate": {"about": "Its own lines are of a hole on one atom near the clean slab's middle, which is only 4 Å under its outermost atoms, moved by their initial-state shifts to the mean of that element's atoms there.", "binding_energy_eV": {"Si 2p3/2": {"r²SCAN": 104.67, "HSE06": 104.68, "PBEsol": 104.55}, "N 1s": {"r²SCAN": 400.42, "HSE06": 400.44, "PBEsol": 400.55}}, "standard_deviation_of_those_atoms'_levels_in_r²SCAN_eV": {"Si": 0.05, "N": 0.1}, "electronic_permittivity_in_the_slab's_middle_in_r²SCAN": 4.1, "change_of_the_vacuum_level_from_the_clean_face's_in_r²SCAN_eV": 2.13}, "lines": [{"line": "Ta 4f7/2", "atom": "Ta1", "which_is": "Ta in TaCl5, bonded to 5 Cl, and to N of the surface", "atoms_like_it_with_itself": 1, "bond_lengths_ang": {"Cl": [2.35, 2.36, 2.37, 2.37, 2.45], "surface N": [2.01]}, "height_over_the_clean_face's_outermost_heavy_atom_ang": 2.1, "doubt": "Its energy was slow to settle, probably as electrons drifted into a level that the hole pulls down. So every functional's value may include some or all of that transfer, and a measured line may be split, or lie higher. ", "binding_energy_eV": {"r²SCAN": 29.89, "HSE06": 29.97, "PBEsol": 29.29}, "shifts": [{"from": "free TaCl5's Ta bonded to 5 Cl", "eV": {"r²SCAN": -3.95, "HSE06": -3.87, "PBEsol": -3.96}, "initial-state_part_in_r²SCAN_eV": -2.59, "final-state_part_in_r²SCAN_eV": -1.36}], "in_r²SCAN": {"bader_charge_without_and_with_the_hole_e": [2.6, 2.28], "species'_gain_of_bader_electrons_with_the_hole": 0.47, "correction_for_the_hole's_images_already_included_eV": 2.34}}, {"line": "Cl 2p3/2", "atom": "Cl2", "which_is": "Cl in TaCl5, bonded to Ta", "atoms_like_it_with_itself": 1, "bond_lengths_ang": {"Ta": [2.36]}, "height_over_the_clean_face's_outermost_heavy_atom_ang": 4.4, "binding_energy_eV": {"r²SCAN": 201.44, "HSE06": 201.46, "PBEsol": 201.5}, "shifts": [{"from": "free TaCl5's Cl bonded to Ta (the mean of 5 such atoms, at 205.97 eV in r²SCAN, which lie from 205.54 to 206.26)", "eV": {"r²SCAN": -4.53, "HSE06": -4.54, "PBEsol": -4.47}, "initial-state_part_in_r²SCAN_eV": -3.51, "final-state_part_in_r²SCAN_eV": -1.02}], "in_r²SCAN": {"bader_charge_without_and_with_the_hole_e": [-0.57, 0.07], "species'_gain_of_bader_electrons_with_the_hole": 0.26, "correction_for_the_hole's_images_already_included_eV": 2.55}}, {"line": "Cl 2p3/2", "atom": "Cl3", "which_is": "Cl in TaCl5, bonded to Ta", "atoms_like_it_with_itself": 4, "bond_lengths_ang": {"Ta": [2.37]}, "hydrogen_bonds": ["accepted from N, 2.47 Å from the H"], "height_over_the_clean_face's_outermost_heavy_atom_ang": 2.0, "binding_energy_eV": {"r²SCAN": 202.0, "HSE06": 202.01, "PBEsol": 202.04}, "shifts": [{"from": "free TaCl5's Cl bonded to Ta (the mean of 5 such atoms, at 205.97 eV in r²SCAN, which lie from 205.54 to 206.26)", "eV": {"r²SCAN": -3.96, "HSE06": -3.99, "PBEsol": -3.93}, "initial-state_part_in_r²SCAN_eV": -2.98, "final-state_part_in_r²SCAN_eV": -0.98}], "in_r²SCAN": {"bader_charge_without_and_with_the_hole_e": [-0.61, 0.04], "species'_gain_of_bader_electrons_with_the_hole": 0.17, "range_of_the_like_atoms'_initial-state_shifts_from_this_one_eV": [-0.01, 0.5], "correction_for_the_hole's_images_already_included_eV": 2.39}}, {"line": "N 1s", "atom": "N4", "which_is": "surface N bonded to H and Si, and to Ta of the species", "atoms_like_it_with_itself": 1, "bond_lengths_ang": {"H": [1.03], "Si": [1.74], "species Ta": [2.01]}, "hydrogen_bonds": ["donated to N, 1.97 Å from the H"], "height_over_the_clean_face's_outermost_heavy_atom_ang": 0.1, "binding_energy_eV": {"r²SCAN": 400.48, "HSE06": 400.53, "PBEsol": 400.58}, "shifts": [{"from": "the substrate's own line", "eV": {"r²SCAN": 0.06, "HSE06": 0.09, "PBEsol": 0.03}, "initial-state_part_in_r²SCAN_eV": 0.25, "final-state_part_in_r²SCAN_eV": -0.19}], "in_r²SCAN": {"bader_charge_without_and_with_the_hole_e": [-1.72, -1.45], "correction_for_the_hole's_images_already_included_eV": 2.28}}, {"line": "N 1s", "atom": "N5", "which_is": "surface N bonded to 3 H and Si", "atoms_like_it_with_itself": 1, "bond_lengths_ang": {"H": [1.02, 1.04, 1.06], "Si": [1.83]}, "hydrogen_bonds": ["donated to Cl, 2.14 Å from the H", "donated to N, 1.75 Å from the H"], "height_over_the_clean_face's_outermost_heavy_atom_ang": 0.0, "binding_energy_eV": {"r²SCAN": 404.42, "HSE06": 404.48, "PBEsol": 404.27}, "shifts": [{"from": "the substrate's own line", "eV": {"r²SCAN": 4.0, "HSE06": 4.04, "PBEsol": 3.72}, "initial-state_part_in_r²SCAN_eV": 3.03, "final-state_part_in_r²SCAN_eV": 0.97}], "in_r²SCAN": {"bader_charge_without_and_with_the_hole_e": [-1.53, -1.46], "correction_for_the_hole's_images_already_included_eV": 2.15}}], "agreement_of_the_functionals": {"shifts_whose_sign_they_agree_on": 4, "shifts_whose_sign_they_disagree_on": 0, "other_shifts_within_0.1_eV_of_zero_in_one_or_more": 1, "their_mean_span": "0.12 eV, or 4% of the shifts' mean size"}, "clean_face's_top_atoms'_binding_energies_in_r²SCAN_eV": ["N bonded to 2 H and Si, 0.0 Å deep: 402.16", "N bonded to H and 2 Si, 1.5 Å deep: 400.95", "N bonded to 3 Si, 1.2 Å deep: 400.59", "N bonded to 3 Si, 2.9 Å deep: 400.64"], "structure": {"about": "In Å, with z along the outward normal. The atoms with lines are numbered, and the rest of the species and the slab's nearest atoms follow.", "cell_ang": [[13.158, 0.0, 0.0], [-6.579, 11.395, 0.0], [0.0, 0.0, 23.0]], "atoms": ["Ta1 0.00 0.00 0.00", "Cl2 0.19 -0.25 2.34", "Cl3 2.37 0.04 -0.06", "N4 -0.16 -0.07 -2.00", "N5 -1.98 -3.73 -2.13", "Cl -2.35 0.00 0.32", "Cl 0.01 2.34 0.13", "Cl 0.03 -2.45 -0.07", "H -2.34 -4.62 -1.80", "H -0.24 -1.06 -2.27", "H -1.47 -3.26 -1.36", "H -2.81 -3.15 -2.45", "Si -0.57 0.80 -3.45", "Si -0.90 -3.90 -3.60", "H -1.56 3.31 -1.27", "H 1.67 3.31 -1.31", "H -3.42 -0.09 -1.88", "H 3.98 0.51 -1.87", "H 2.20 0.41 -2.82", "H 1.68 -4.16 -1.27", "N -4.10 -2.79 -3.57", "N 0.08 -2.51 -3.58", "N 0.10 2.39 -3.36", "N -2.26 1.00 -3.58", "N 0.10 -5.24 -3.34", "H -4.68 -3.41 -2.98", "N -1.89 -3.81 -4.99", "H 0.87 -2.62 -2.93", "N -0.15 -0.05 -4.94", "H -4.88 -0.54 -1.28", "H 5.10 -0.57 -1.28", "N 4.69 -0.17 -2.11"]}, "run_times": ["the ground state of a slab in VASP, in PBEsol and then r²SCAN and then HSE06, with its answer to a field (165 atoms): 1,797 s on 16 vCPUs (AMD EPYC).", "a core hole of a slab in VASP, in PBEsol and then r²SCAN and then HSE06, 5 runs (165 atoms): 681 to 1,187 s each on 16 vCPUs (AMD EPYC, Intel Xeon)."]}